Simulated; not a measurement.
{"formula": "InP", "space_group": "Fm-3m", "property": "orbital make-up of the electronic states", "method": {"name": "r²SCAN, with Löwdin's projections of the states", "program": "our DFT code", "known_error": "In our tests on 61 crystals, our DFT code and VASP agreed within 0.05 eV on a centre and 1 point on a share nine times in ten, but another choice of orbitals often changes a share by 10 to 60% of itself, and typically moves a centre by 0.1 eV, or by 0.3 for an early metal's d and 0.7 for a metal's p."}, "notes": ["Our DFT code projects the states on free atoms' orbitals, made orthogonal by Löwdin's method, and our own script averages over energy, so counts and shares are approximate.", "A shell's centre is the mean energy of the middle 80% of its filled states, over all its element's atoms, and its marks are the means around their 10% and 90% points. Its count includes its share of the bonds, so a formally empty shell has one too.", "Energies are from the Fermi level, and states are counted down to −17 eV. A shell may have gaps between its marks, so its centre is a mean and needn't be a level. Weight in a distant band can pull a mark far out, and the centre too.", "Densities of states are of both spins, and are converged to about 5%, except beside narrow peaks and in dips. Those at the Fermi level are averaged over about 0.1 eV, so beside a steep edge they take in its tail.", "The rest of the states lies in shells that aren't named, such as most elements' outer s, or in no orbital, as between the atoms.", "These states are calculated without spin–orbit coupling, which would split In 5p.", "The remaining notes are on the crystal's structure and ground state.", "A real form can lie above another if it is made at high pressure or temperature. DFT can also misrank two forms, as r²SCAN puts rutile above anatase, and hcp Co above bcc."], "values": {"filled_shells": {"In 5s": {"electrons_per_atom": 1.1, "centre_eV": -5.36, "lower_mark_eV": -10.7, "upper_mark_eV": -1.7}, "In 5p": {"electrons_per_atom": 1.6, "centre_eV": null, "lower_mark_eV": null, "upper_mark_eV": -1.1}, "P 3p": {"electrons_per_atom": 3.8, "centre_eV": -2.63, "lower_mark_eV": -5.8, "upper_mark_eV": -0.4}}, "states_at_the_fermi_level_per_eV_per_atom": 0.56, "mean_states_per_eV_per_atom_in_ranges_from_the_fermi_level": {"−1.5 to 0 eV": 0.56, "−0.3 to 0 eV": 0.57, "0 to 0.3 eV": 0.39, "0 to 1.5 eV": 0.21}, "shares_at_the_fermi_level_percent": {"P 3p": 81, "In 5p": 8, "In 5s": 7, "the rest": 4}, "states_at_the_fermi_level_per_eV_per_atom_of_its_element": {"In 5s": 0.082, "In 5p": 0.085, "P 3p": 0.91}}, "structure": {"cell": {"a": 5.495}, "sites": [["In", "4a", 0, 0, 0], ["P", "4b", 0.5, 0.5, 0.5]], "relaxed_in": "r²SCAN", "starting_structure": "a calculated one from the Materials Project"}, "ground_state": {"method": "r²SCAN", "program": "our DFT code", "energy_above_hull_meV_per_atom": 277, "magnetic_order": "none"}, "notes_on_the_results": {"notes": ["Part of In 5p lies far down, among the s bands, which pull its lower mark down to −11.1 eV, and can pull its centre too, which comes out at −5.23 eV, so neither is given as a value.", "Within 1.5 eV of the Fermi level the density of states, per eV and atom and averaged over about 0.1 eV, is highest (0.57) at −0.05 eV. Within 1.5 eV of the Fermi level it is lowest (0.12) at +0.40 eV.", "The remaining notes are on the crystal's structure and ground state.", "The crystal lies 277 meV per atom above another structure of this formula, a measured one (COD 9008852) in space group F-43m."]}, "run_times": {"this_property": ["Our DFT code, r²SCAN single point with density of states (2 atoms, 11×11×11 k-mesh, 21×21×21 k-mesh for the density of states): 4 s on 4 vCPUs (AMD EPYC)."]}}